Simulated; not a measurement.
{"formula": "LiTl2NpCl6", "space_group": "P2_1/c", "property": "relaxed structure and formation energy", "method": {"name": "r²SCAN+U (U = 1 eV on Np)", "program": "dft", "known_error": "On 18 oxides and halides of Np and Pu in our tests, each left out of the fit of its elements' energies, it missed measured formation enthalpies by 0.04 eV per atom on average, but, partly against estimated enthalpies, it put some halides 0.05 to 0.27 too low."}, "notes": ["A learned potential took the relaxation's first steps, and DFT finished it. No distortion of lower symmetry was looked for, except any that an order of spins or orbitals brings, so the crystal may be unstable against one.", "The values with spin–orbit coupling rest on a further run, with no atom moved and the spins started along c. All the others leave it out.", "The hull is built from a list of measured and predicted phases of these elements, in the same method. Most of those were relaxed by a learned potential and then loosely by DFT, which in a few left the potential's cell as it was.", "The energies of the metals with a U, and of O₂, F₂ and Cl₂, each have a shift that is fitted to measured formation enthalpies.", "In our tests on halides, partly against estimated enthalpies, the method favoured trivalent Np too much, by up to 0.25 eV per atom, which bears on the energy above the hull.", "A label such as Cl1 counts that element's sites, in the structure's order.", "The formation energy is relative to bcc Li, hcp Tl, Np's fitted energy and Cl₂'s fitted energy.", "Our list of phases has no other structure of this formula, so none was compared.", "The moments on neptunium are the spins alone, without the orbital moment, which opposes the spin and is usually as large or larger. The real moments on neptunium, and their order, may be quite different, or they may vanish.", "Neptunium has no stable isotope, so this crystal is radioactive.", "The formation energy isn't corrected for spin–orbit coupling.", "In our tests on NpO₂ and PuO₂, the gap in r²SCAN+U was 0.9 to 1.4 eV too narrow (against the measured gaps in McCleskey et al., J. Appl. Phys. 113, 013515, 2013).", "With spin–orbit coupling a gap in r²SCAN+U is usually too narrow, so it needn't be nearer the real one than the gap without.", "r²SCAN+U can choose the wrong magnetic order, or give one to a crystal that really has none."], "caution": "Some of these results are doubtful; see the notes after them.", "structure": {"cell": {"a": 7.21, "b": 7.534, "c": 12.608, "beta": 124.51}, "sites": [["Li", "2a", 0, 0, 0], ["Tl", "4e", 0.2341, 0.0612, 0.7512], ["Np", "2d", 0.5, 0, 0.5], ["Cl", "4e", 0.1533, 0.2107, 0.4577], ["Cl", "4e", 0.2577, 0.6972, 0.4639], ["Cl", "4e", 0.3195, 0.0183, 0.2414]], "relaxed_in": "r²SCAN+U (U = 1 eV on Np)", "before_relaxation": {"source": "a calculated one from the Alexandria database", "space_group": "P2_1/c", "cell": {"a": 7.306, "b": 7.565, "c": 12.711, "beta": 124.83}, "sites": [["Li", "2a", 0, 0, 0], ["Tl", "4e", 0.2372, 0.0586, 0.7511], ["Np", "2d", 0.5, 0, 0.5], ["Cl", "4e", 0.161, 0.2108, 0.4592], ["Cl", "4e", 0.2568, 0.7029, 0.4639], ["Cl", "4e", 0.3194, 0.0177, 0.2434]]}}, "values": {"formation_energy_eV_per_atom": -1.851, "energy_above_hull_meV_per_atom": 39, "band_gap_eV": 2.74, "gap_is_direct": true, "least_direct_gap_eV": 2.74, "density_g_per_cm3": 5.09, "volume_Å3_per_atom": 28.22, "magnetic_order": "ferromagnetic", "kind_of_order_is_decided_in_this_method": false, "net_moment_μB_per_formula_unit": 4.0, "band_gap_with_spin_orbit_eV": 2.38, "dimensions_of_bonding": 3, "is_polar": false, "nearest_neighbours_Å": {"Li–Cl": 2.58, "Np–Cl": 2.74, "Tl–Cl": 3.22}, "neighbours": {"Li": "6 Cl (2 at 2.58, 2 at 2.61 and 2 at 2.63 Å) [LiCl₆ octahedron]", "Tl": "8 Cl at 3.22 to 3.59 Å [1 more Cl at 4.09 Å]", "Np": "6 Cl (2 at 2.74 and 4 at 2.75 Å) [NpCl₆ octahedron]", "Cl1": "1 Li at 2.63 Å, 1 Np at 2.75 Å and 3 Tl (1 at 3.26, 1 at 3.43 and 1 at 3.59 Å)", "Cl2": "1 Li at 2.61 Å, 1 Np at 2.75 Å and 3 Tl (1 at 3.24, 1 at 3.51 and 1 at 3.53 Å)", "Cl3": "1 Li at 2.58 Å, 1 Np at 2.74 Å and 2 Tl at 3.22 and 3.24 Å"}, "lowest_mixture_of_other_formulas": [{"formula": "Tl2NpCl5", "space_group": "Pnma", "share_of_atoms": 0.8, "formation_energy_eV_per_atom": -1.848, "structure_is_from": "Alexandria"}, {"formula": "LiCl", "space_group": "Fm-3m", "share_of_atoms": 0.2, "formation_energy_eV_per_atom": -2.059, "structure_is_from": "the Materials Project"}], "energy_above_that_mixture_meV_per_atom": 39}, "notes_on_the_results": {"notes": ["Through its 6 Cl, Li shares faces with 2 Tl, edges with 4 Tl, and corners with 2 Tl and 6 Np. Through its 8 Cl, Tl shares faces with 1 Li and 1 Np, edges with 2 Li, 4 Tl and 2 Np, and corners with 1 Li, 6 Tl and 1 Np. Through its 6 Cl, Np shares faces with 2 Tl, edges with 4 Tl, and corners with 6 Li and 2 Tl.", "The magnetic order is undecided, since the lowest states are too close to rank with confidence. The spins lie 7.2 Å or more apart and hardly couple, so they would be paramagnetic at all but the lowest temperatures.", "The gap depends on the order: in r²SCAN+U and on the same k-points, another state, with opposed spins and no net moment, has a gap that is 0.05 eV wider.", "Occupations of the f shells' natural orbitals, out of 1 for each spin, with U = 1 eV on Np: Np, majority 1.00 × 3, 0.99, 0.04 × 2, 0.01 and minority 0.04 × 2, 0.03, 0.01 × 3, 0.00. These 5f orbitals are found without spin–orbit coupling, which would mix them, so the real states are combinations of them.", "The electrons with a U may settle in several states, and this is the lowest that a search found in this cell.", "The band gap is direct, at the zone-boundary point k = (0.5, 0, 0). Both edges of the gap belong to the majority spin. Here k is in the reciprocal axes of the conventional cell."]}, "run_times": {"relaxation_and_ground_state": ["The learned potential PET-OMat, first guess at the structure, which DFT may not use (20 atoms): 11 s on 4 vCPUs (Intel Xeon).", "r²SCAN+U single point, 11 runs (spin-polarised): from 9 s (20 atoms, 24 k-points, light settings) to 78 s (20 atoms, 24 k-points) on 16 vCPUs, summing to 7.8 min.", "r²SCAN+U single point, 2 runs (20 atoms, 12 k-points, spin-polarised, light settings): 54 to 58 s each on 4 vCPUs (Intel Xeon).", "r²SCAN+U search for the lowest filling of the orbitals, 2 runs (20 atoms, 4 k-points, spin-polarised, light settings): 60 s to 4.1 min each on 4 vCPUs (Intel Xeon).", "r²SCAN+U relaxation, 4 runs (spin-polarised): from 2.3 min (20 atoms, 72 k-points, 2 steps) to 11 min (40 atoms, 36 k-points, 2 steps) on 16 vCPUs, summing to 28 min.", "r²SCAN+U single point with band energies, 3 runs (20 atoms, spin-polarised): from 27 s (12 k-points, bands at 16 k-points) to 96 s (72 k-points, bands at 55 k-points) on 16 vCPUs, summing to 2.6 min.", "r²SCAN+U+SOC single point with band energies, 2 runs (20 atoms, 12 k-points): 6.3 min (bands at 16 k-points) and 35 min (with a search for the band edges over many further k-points) on 16 vCPUs (Intel Xeon).", "Together these used 22 vCPU-hours."]}}